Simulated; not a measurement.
{"series": "The resistance of the Σ13 (31-40) twin boundary in WC type conductors", "what_changes": "the conductor, and with it any crystal structure and the boundary's lowest form, such as which element lies on its plane", "about": "These values are gathered from the members' own records, and the series may have further members that aren't given here. A pair of members is compared in the methods that have both. The methods disagree on it if two put it in opposite orders, each by more than any stated margin, and it's otherwise too close to tell if one is within that margin. Signs are counted likewise. A percentage is null where the mean size is within the margin. Agreement between methods doesn't show that they're right.", "quantities": [{"quantity": "the specific resistance at 300 K, in fΩ m²", "methods_and_checks": [{"for": ["MoP (WC type)"], "about": "Landauer transmission from plane-wave DFT, in r²SCAN, PBEsol and LAK (the meta-GGA of Lebeda, Aschebrock and Kümmel), across one flat, ordered boundary that r²SCAN relaxed from potentials' proposals. The resistance leaves out the perfect crystals' ballistic one. We found no usable measurement of the resistance of a boundary or fault in such a compound. On elemental metals' clean boundaries this method missed its lab check, as in earlier studies, since real polycrystals resisted up to several times as much."}, {"for": ["TaN (WC type)", "WC (WC type)"], "about": "Landauer transmission from plane-wave DFT, in r²SCAN, PBEsol, LAK (the meta-GGA of Lebeda, Aschebrock and Kümmel) and PBEsol+SOC (with spin–orbit coupling), across one flat, ordered boundary that r²SCAN relaxed from potentials' proposals. The resistance leaves out the perfect crystals' ballistic one. We found no usable measurement of the resistance of a boundary or fault in such a compound. On elemental metals' clean boundaries this method missed its lab check, as in earlier studies, since real polycrystals resisted up to several times as much."}], "members": [{"member": "MoP (WC type)", "note": "In the transmission's longer slab r²SCAN leaves a force of 0.13 eV/Å on a relaxed atom.", "r²SCAN": 3.65, "PBEsol": 3.42, "LAK": 3.91}, {"member": "TaN (WC type)", "note": "Few or none of the search's random starts led straight to this form, so a lower one may well exist. In r²SCAN, PBEsol, LAK and PBEsol+SOC: a crystal has few channels. In PBEsol+SOC: the program warned of short lead. In PBEsol+SOC: the program warned of cutoff below recommended.", "r²SCAN": 905.0, "PBEsol": 549.0, "LAK": 1510.0, "PBEsol+SOC": 874.0}, {"member": "WC (WC type)", "r²SCAN": 20.3, "PBEsol": 17.2, "LAK": 25.4, "PBEsol+SOC": 16.8}], "agreement": {"margin": 0.02, "all methods": {"on_each_member's_sign": {"agree": 3, "disagree": 0}, "on_each_pair's_order": {"agree": 3, "disagree": 0}}, "PBEsol against r²SCAN": {"on_each_member's_sign": {"agree": 3, "disagree": 0}, "on_each_pair's_order": {"agree": 3, "disagree": 0}, "mean_difference": -120.0, "mean_absolute_difference_as_percent_of_the_mean_size": 38.7, "mean_absolute_difference_in_changes_between_members_as_percent_of_their_mean_size": 39.5}, "LAK against r²SCAN": {"on_each_member's_sign": {"agree": 3, "disagree": 0}, "on_each_pair's_order": {"agree": 3, "disagree": 0}, "mean_difference": 203.0, "mean_absolute_difference_as_percent_of_the_mean_size": 65.7, "mean_absolute_difference_in_changes_between_members_as_percent_of_their_mean_size": 67.1}, "PBEsol+SOC against r²SCAN": {"on_each_member's_sign": {"agree": 2, "disagree": 0}, "on_each_pair's_order": {"agree": 1, "disagree": 0}, "mean_difference": -17.2, "mean_absolute_difference_as_percent_of_the_mean_size": 3.7, "mean_absolute_difference_in_changes_between_members_as_percent_of_their_mean_size": 3.1}}}]}